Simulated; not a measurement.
{"formula": "KNaZnO2", "space_group": "C2/c", "property": "refractive index and optical absorption", "method": {"name": "r²SCAN by independent particles, moved to HSE06's gap, without excitons, local fields, phonons or spin–orbit coupling", "program": "dft", "known_error": "In our tests on 54 crystals with direct gaps over 1.2 eV, it missed the refractive index measured below the gap by 3% on average, while Abbe numbers were about a quarter too high, and absorption near the edge was often only half the measured."}, "notes": ["The onsets share the error of HSE06's gap. In our tests on 31 oxides and halides of Zn, Cd, Ga, In, Ge, Sn or Sb, HSE06's gap was nearly always narrower than the measured one, by 0.55 eV on average.", "The remaining notes are on the crystal's structure and ground state.", "A measured crystal that otherwise matches it is reported with a distortion to a lower symmetry, which the calculated one lacks.", "The gap of an oxide of Zn, Cd, In or tetravalent Sn in r²SCAN is often half the real one."], "structure": {"cell": {"a": 6.986, "b": 9.611, "c": 5.514, "beta": 126.23}, "sites": [["K", "4e", 0, 0.1254, 0.25], ["Na", "4e", 0, 0.7711, 0.25], ["Zn", "4e", 0, 0.4901, 0.25], ["O", "8f", 0.181, 0.3925, 0.1326]], "relaxed_in": "r²SCAN", "starting_structure": "a measured one from the Crystallography Open Database"}, "values": {"refractive_index_at_long_wavelengths": 1.72, "electronic_permittivity": 2.96, "refractive_index_at_589_nm": 1.76, "refractive_index_at_589_nm_by_polarisation": {"nearly perpendicular to the bc plane": 1.74, "along b": 1.74, "at 5° from c": 1.81}, "birefringence_at_long_wavelengths": 0.067, "birefringence_at_589_nm": 0.07, "abbe_number": 22, "onset_of_direct_absorption_at_1_per_μm_eV": 3.47, "onset_above_band_gap_eV": 0.02, "onset_of_direct_absorption_at_10_per_μm_eV": 4.31, "direct_absorption_at_589_nm_per_μm": 0, "efficiency_of_an_ideal_solar_cell_0.5_μm_thick_by_direct_absorption_percent": 1.4}, "ground_state": {"method": "r²SCAN", "program": "dft", "energy_above_hull_meV_per_atom": 0, "magnetic_order": "none"}, "notes_on_the_results": {"notes": ["Every transition is moved up by 1.05 eV, which makes the least direct gap 3.45 eV, as in HSE06. That is also its band gap.", "The transition across r²SCAN's least direct gap, at Γ, is allowed: its Kane energy 2|p|²/m is 2.32 eV, as a mean over polarisations. That is summed over the 2 transitions within about 0.03 eV of the lowest.", "Some polarisation reaches 1 per μm at 3.46 eV, and at 3.86 eV all of them do, a spread of 0.41 eV. The first polarisation lies nearly perpendicular to the bc plane and the last at 5° from c, 89° apart.", "Up to 10 eV, the mean ε₂, smoothed, has peaks of 1.3 at 6.1 eV and 2.9 at 7.7 eV.", "The remaining notes are on the crystal's structure and ground state.", "The crystal's relaxation began in space group P2_1/c with 20 atoms in the primitive cell, and ended within 0.03 Å of the higher symmetry of space group C2/c."]}, "run_times": {"this_property": ["HSE06 single point with band energies (10 atoms, 60 k-points, bands at 4 k-points): 16 s on 16 vCPUs (AMD EPYC).", "r²SCAN single point with independent-particle optics, 2 runs (10 atoms, 5×5×5 k-mesh): 11 s (1 k-point for the optics, 16 empty bands) and 3.7 min (32 empty bands) on 4 vCPUs (AMD EPYC).", "Together these used 20 vCPU-minutes."]}}